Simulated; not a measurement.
{"material": "amorphous P₀.₈La₀.₂O₂.₃ on 4H-SiC", "family": "amorphous insulators on GaN and silicon carbide", "design": {"channel": "4H-SiC", "host": "P", "guest": "La", "share": 0.2, "nitrogen": 0}, "what": "one cell of amorphous P₀.₈La₀.₂O₂.₃", "formula": "La6O69P24", "method": "Quenched from the melt with the learned potential PET-MAD, which also gave the vibrations, and relaxed with its cell in r²SCAN (our DFT code). The gap with vibrations is from one snapshot, so its difference from the gap at rest is noisy. A gap is at Γ. It passes over one filled level for every 20 anions, and up to as many empty ones that are spread over fewer than ten atoms. The optical permittivity is from r²SCAN in VASP.", "check_against_measurements": {"summary": "Barriers for holes were compared with 18 photoemission values from three groups, mostly of simple oxides on GaN. A change of insulator within one group's values was 0.63 eV off, against 1.03 eV for predicting no change, but among the metal oxides alone it was hardly better than predicting no change. Barriers for electrons failed the same check (1.6 eV off, no better than no change), and oxynitrides, the interface's own dipole and the other properties are unchecked.", "properties": {"barrier for holes": {"bar": "missed, with an error in a change of 0.63 eV, where 0.5 was allowed and predicting no change gives 1.03", "least_change_taken_as_resolved": "0.65 eV"}}, "failed": {"barrier for electrons": "an error in a change of 1.63 eV, against a bar of 0.50 and 1.60 for predicting no change"}}, "known_limit": "Against 12 measured cases on GaN and SiC, ten of this method's conduction edges were within about 0.8 eV, as often high as low. MgO's was about 3 eV too low, and that of an oxide of Al and Ti 1.5 eV too high. So a change in the barrier for electrons between insulators was no better than predicting none.", "caveats": ["By our own rule, a cell is partly crystallised if its cations' strongest Bragg peak is over half a perfect crystal's. Glassy ones have 0.15 to 0.4 of it, and some lie between.", "The hybrid's gaps of these glasses can miss those of real films by about 2 eV either way. Silica's is 9.9 eV against a measured 8.9 (Afanas'ev and Stesmans, 2000), and MgO's barriers on GaN are 2.3 eV for holes and 0.1 for electrons, against a measured 1.2 and 2.8 (Supardan and colleagues, 2019)."], "quench_ps": 14.4, "partly_crystallised": false, "density_g_cm3": 2.617, "optical_permittivity_zz": 2.254, "gap_ev": {"r2scan": 4.961, "hse06": 6.728, "dielectric_dependent_pbe0": 9.475, "dielectric_dependent_pbe0_with_vibrations": 9.21}, "cations": {"La": {"anions_around": 7.167, "median_bond_angstrom": 2.51}, "P": {"anions_around": 4.0, "median_bond_angstrom": 1.561}}, "largest_force_left_ev_angstrom": 0.258, "structure_from_learned_potential": {"lattice_angstrom": [[11.769, 0.0, 0.0], [0.0, 11.769, 0.0], [0.0, 0.0, 11.769]], "sites_fractional": [["O", 0.7593, 0.884, 0.715], ["P", 0.2997, 0.0924, 0.4073], ["O", 0.5662, 0.3903, 0.1899], ["O", 0.6514, 0.6408, 0.1764], ["P", 0.4647, 0.436, 0.253], ["O", 0.3625, 0.9998, 0.3242], ["O", 0.3419, 0.8421, 0.7693], ["P", 0.4159, 0.1009, 0.2454], ["O", 0.7453, 0.042, 0.0422], ["O", 0.057, 0.3112, 0.9988], ["P", 0.5506, 0.6789, 0.2468], ["O", 0.8898, 0.928, 0.2921], ["O", 0.6537, 0.2171, 0.4366], ["O", 0.0402, 0.3721, 0.2111], ["O", 0.1739, 0.0821, 0.4043], ["P", 0.9076, 0.8713, 0.1716], ["P", 0.6554, 0.8852, 0.7981], ["P", 0.1889, 0.7126, 0.3394], ["O", 0.5837, 0.9055, 0.1018], ["P", 0.1761, 0.2267, 0.9873], ["O", 0.1637, 0.4867, 0.0672], ["O", 0.6539, 0.4944, 0.6879], ["O", 0.4724, 0.3834, 0.385], ["La", 0.0487, 0.9516, 0.4946], ["O", 0.9478, 0.9752, 0.8858], ["O", 0.6497, 0.4861, 0.4598], ["O", 0.2807, 0.6221, 0.3962], ["O", 0.3924, 0.1046, 0.125], ["O", 0.3548, 0.0908, 0.5219], ["O", 0.6685, 0.2871, 0.7325], ["O", 0.2332, 0.7654, 0.2376], ["O", 0.5198, 0.3645, 0.5894], ["La", 0.8326, 0.5056, 0.5619], ["O", 0.8106, 0.678, 0.6669], ["O", 0.4505, 0.5496, 0.5133], ["O", 0.8961, 0.4043, 0.3657], ["O", 0.9529, 0.8114, 0.7523], ["O", 0.7271, 0.0473, 0.3236], ["O", 0.8336, 0.3687, 0.1527], ["O", 0.5425, 0.1133, 0.2812], ["P", 0.8521, 0.7968, 0.6627], ["P", 0.4255, 0.6706, 0.0411], ["La", 0.9177, 0.1296, 0.0075], ["O", 0.1356, 0.8939, 0.8154], ["O", 0.5006, 0.7448, 0.9544], ["O", 0.9129, 0.086, 0.4277], ["P", 0.1176, 0.3773, 0.1041], ["O", 0.4556, 0.6102, 0.795], ["P", 0.0087, 0.933, 0.7852], ["P", 0.5337, 0.4446, 0.4838], ["O", 0.5914, 0.771, 0.7671], ["O", 0.8621, 0.3741, 0.706], ["O", 0.2565, 0.2776, 0.9049], ["O", 0.3494, 0.4194, 0.2108], ["O", 0.5789, 0.9794, 0.7658], ["O", 0.79, 0.8443, 0.1148], ["O", 0.3467, 0.1914, 0.3263], ["P", 0.5512, 0.6706, 0.8515], ["La", 0.327, 0.4777, 0.9023], ["O", 0.1306, 0.1104, 0.9801], ["O", 0.0114, 0.0068, 0.6822], ["O", 0.1766, 0.5394, 0.7846], ["La", 0.4493, 0.9309, 0.5988], ["O", 0.8852, 0.845, 0.5511], ["O", 0.6552, 0.6123, 0.8945], ["O", 0.2655, 0.5688, 0.599], ["O", 0.5597, 0.7577, 0.3421], ["P", 0.6238, 0.1047, 0.3936], ["O", 0.7622, 0.3847, 0.8998], ["O", 0.9853, 0.9374, 0.1011], ["O", 0.4881, 0.5647, 0.2894], ["O", 0.0885, 0.6197, 0.3068], ["O", 0.3062, 0.6659, 0.0008], ["O", 0.4763, 0.5493, 0.0329], ["P", 0.6939, 0.9267, 0.0518], ["O", 0.9547, 0.7507, 0.2072], ["P", 0.9108, 0.4143, 0.2416], ["O", 0.8407, 0.2001, 0.8331], ["P", 0.3458, 0.6296, 0.5119], ["O", 0.7038, 0.874, 0.9198], ["O", 0.8936, 0.133, 0.2162], ["O", 0.5781, 0.0135, 0.4713], ["O", 0.2215, 0.9221, 0.6179], ["O", 0.048, 0.5718, 0.6108], ["P", 0.5844, 0.3912, 0.7127], ["P", 0.153, 0.5979, 0.6747], ["P", 0.7921, 0.3128, 0.7962], ["P", 0.8583, 0.0645, 0.3159], ["O", 0.1382, 0.7802, 0.4352], ["La", 0.6782, 0.4827, 0.0507], ["O", 0.4511, 0.7229, 0.1591], ["O", 0.4929, 0.3869, 0.8007], ["O", 0.8918, 0.6526, 0.3958], ["O", 0.2051, 0.2733, 0.1154], ["O", 0.3804, 0.7461, 0.5421], ["P", 0.959, 0.6454, 0.2913], ["O", 0.1658, 0.7315, 0.6894], ["P", 0.2249, 0.8485, 0.7234], ["O", 0.9199, 0.5488, 0.207]]}, "structure_after_r2scan": {"lattice_angstrom": [[11.537, 0.346, -0.229], [0.346, 13.107, 0.478], [-0.229, 0.478, 11.279]], "sites_fractional": [["O", 0.7467, 0.8718, 0.662], ["P", 0.2481, 0.0237, 0.2699], ["O", 0.6211, 0.4363, 0.2297], ["O", 0.6751, 0.6525, 0.2405], ["P", 0.5007, 0.4626, 0.2648], ["O", 0.3328, 0.9994, 0.1636], ["O", 0.3517, 0.7923, 0.7725], ["P", 0.3927, 0.11, 0.1665], ["O", 0.7646, 0.0264, 0.9655], ["O", 0.0515, 0.3752, 0.0431], ["P", 0.5566, 0.6825, 0.2787], ["O", 0.8459, 0.8975, 0.2831], ["O", 0.611, 0.1859, 0.3893], ["O", 0.0644, 0.4115, 0.2695], ["O", 0.1201, 0.0317, 0.2446], ["P", 0.8674, 0.8542, 0.159], ["P", 0.6403, 0.8663, 0.7446], ["P", 0.1845, 0.6962, 0.3429], ["O", 0.5635, 0.9606, 0.0242], ["P", 0.164, 0.2925, 0.0174], ["O", 0.1783, 0.515, 0.1162], ["O", 0.664, 0.4958, 0.7208], ["O", 0.4902, 0.4038, 0.398], ["La", 0.0682, 0.9344, 0.4612], ["O", 0.003, 0.9973, 0.8701], ["O", 0.6489, 0.5063, 0.4862], ["O", 0.2502, 0.5935, 0.42], ["O", 0.3813, 0.1794, 0.0602], ["O", 0.2771, 0.9551, 0.3822], ["O", 0.6923, 0.3095, 0.7873], ["O", 0.26, 0.7361, 0.2525], ["O", 0.5517, 0.3687, 0.6158], ["La", 0.8438, 0.5275, 0.6083], ["O", 0.8407, 0.695, 0.6876], ["O", 0.4331, 0.5215, 0.5432], ["O", 0.9229, 0.4357, 0.4292], ["O", 0.9408, 0.8435, 0.769], ["O", 0.6854, 0.0073, 0.3366], ["O", 0.8559, 0.3769, 0.22], ["O", 0.5178, 0.0926, 0.2227], ["P", 0.8682, 0.8033, 0.6599], ["P", 0.4581, 0.6842, 0.0494], ["La", 0.9461, 0.0954, 0.0224], ["O", 0.1505, 0.8733, 0.8047], ["O", 0.5254, 0.7479, 0.9508], ["O", 0.8912, 0.0374, 0.4114], ["P", 0.1277, 0.4176, 0.1482], ["O", 0.4847, 0.6058, 0.8188], ["P", 0.0293, 0.935, 0.7705], ["P", 0.5427, 0.452, 0.509], ["O", 0.6024, 0.7526, 0.7455], ["O", 0.8824, 0.3926, 0.7532], ["O", 0.2367, 0.3421, 0.9271], ["O", 0.4017, 0.4372, 0.1882], ["O", 0.5454, 0.9353, 0.6881], ["O", 0.7504, 0.8548, 0.0861], ["O", 0.3071, 0.1328, 0.2753], ["P", 0.5771, 0.6717, 0.8559], ["La", 0.3573, 0.4918, 0.9586], ["O", 0.1232, 0.1883, 0.0143], ["O", 0.0312, 0.9897, 0.6499], ["O", 0.1915, 0.5683, 0.8426], ["La", 0.4335, 0.8701, 0.5166], ["O", 0.9215, 0.8338, 0.5466], ["O", 0.6933, 0.6303, 0.908], ["O", 0.2574, 0.5552, 0.6391], ["O", 0.5385, 0.7493, 0.3785], ["P", 0.5765, 0.0865, 0.3577], ["O", 0.7824, 0.4037, 0.9492], ["O", 0.9622, 0.9032, 0.0982], ["O", 0.4853, 0.5798, 0.3028], ["O", 0.0756, 0.6386, 0.2875], ["O", 0.3348, 0.6723, 0.017], ["O", 0.5239, 0.5783, 0.0629], ["P", 0.6822, 0.9453, 0.9887], ["O", 0.8978, 0.7361, 0.1957], ["P", 0.9293, 0.4324, 0.2992], ["O", 0.8742, 0.2349, 0.8969], ["P", 0.3282, 0.6005, 0.5356], ["O", 0.6899, 0.8782, 0.8711], ["O", 0.8287, 0.0835, 0.1944], ["O", 0.5013, 0.02, 0.4329], ["O", 0.2345, 0.8833, 0.6015], ["O", 0.0437, 0.5687, 0.665], ["P", 0.6003, 0.4012, 0.7495], ["P", 0.1538, 0.6012, 0.7178], ["P", 0.8172, 0.3369, 0.8507], ["P", 0.8155, 0.0197, 0.3069], ["O", 0.1283, 0.7633, 0.4285], ["La", 0.7304, 0.5165, 0.0862], ["O", 0.4833, 0.74, 0.1651], ["O", 0.5007, 0.4, 0.829], ["O", 0.8951, 0.6589, 0.4159], ["O", 0.2135, 0.3174, 0.1518], ["O", 0.3652, 0.7045, 0.5471], ["P", 0.9411, 0.6512, 0.2983], ["O", 0.1586, 0.7217, 0.6905], ["P", 0.2358, 0.8173, 0.7191], ["O", 0.9059, 0.5526, 0.2355]]}, "run_times": ["r²SCAN and HSE06 on the channel's crystal in our DFT code (8 atoms): 8 s on 16 vCPUs (Intel Xeon).", "melt, quench and vibrations of the glass with PET-MAD, 6 runs (99 atoms): 812 to 2,364 s each on 4 vCPUs (AMD EPYC, Intel Xeon).", "r²SCAN relaxation of the glass in our DFT code, 6 runs (99 atoms): 220 to 445 s each on 16 vCPUs (AMD EPYC).", "levels of the glass in our DFT code, once with HSE06 and twice with dielectric-dependent PBE0, 6 runs (99 atoms): 234 to 857 s each on 16 vCPUs (AMD EPYC, Intel Xeon).", "melt and quench of the insulator on the channel with PET-MAD, 10 runs (279 atoms): 744 to 5,520 s each on 16 vCPUs (AMD EPYC, Intel Xeon).", "r²SCAN relaxation of the stack in our DFT code, 10 runs (375 atoms): 284 to 669 s each on 16 vCPUs (AMD EPYC, Intel Xeon)."]}